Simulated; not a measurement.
{"film": "amorphous In–Sn–Zn oxide (In:Sn:Zn = 3:1:2)", "defect": "one H in an oxygen vacancy", "series": "Single H atoms in oxygen vacancies in amorphous In–Sn–Zn oxide (In:Sn:Zn = 3:1:2), from site to site", "method": "Plane-wave PAW DFT in our DFT code, at the one k-point (¼, ¼, ¼) and at the film's own fixed lattice. r²SCAN found the structures, with the middle of a smooth cutoff at 330 eV in the searches and then at 540 eV. HSE06, DD-PBE0 and HISS are single points at those structures, at 510 eV. DD-PBE0 has 1/ε∞ = 0.251 of exact exchange, by the film's calculated ε∞, and HISS is a double range-separated hybrid. An even number of electrons was relaxed without spin, and then tested for a lower magnetic state in r²SCAN, but in the hybrids only at saddles with a narrow gap. \"HSE06, relaxed\" is no single point, but has each structure converged again in HSE06. At each charge DFT relaxed starting structures about the site, and for a full shell that stayed there a learned potential proposed more. The lowest form at the site was taken, which needn't be the lowest in the cell. Where hops were searched, it then settled, step by step, into any lower minimum that it reaches with its electrons kept, either over less than 0.2 eV or, if that minimum is no hop away, by a way no higher than its lowest hop. Values are for the settled form unless they say otherwise. Only forms with the H on metal were searched, and a hydroxyl beside trapped electrons may lie lower, as one did by 1.1 eV in r²SCAN in a cell of amorphous SnO₂. Further electrons count as the defect's if a metal within 4.2 Å of the H has a good share of them, so their trap may be a new bond beside it. Some starts at −1 moved metals, an O or the H by 1 to 3 Å to make room for one, and how fast such a form arises is unknown. The learned potential followed up only the first round of those starts, and only where that gave a new or lower form. A formation energy has the Fermi level at the conduction edge, counts O from ½O₂ and H from ½H₂ at rest, and has Kumagai and Oba's correction for a charge's images. A level (q/q′) is the Fermi level at which those charges tie. Levels are counted from the same method's conduction edge in the perfect cell, with its atoms at rest, so a negative one is in the gap and a positive one in the band. That edge is at Γ, from a 2×2×2 mesh. Electrons that spread over more than a quarter of the atoms are the band's, and give no value. Atoms' shares and charges, lengths and harmonic wavenumbers are r²SCAN's. A free energy adds the ideal gas and three modes for each atom that comes or goes, and no other change in the film's vibrations or edges. To see whether the glass itself had relaxed, each full shell's form was undone, with any missing O put back in the best of up to 25 holes. A form one hop away wasn't, and may include such a gain. It's the end of one of the lowest few hops, and others may end lower. A metal counts as bonded to O and to H within 2.65 and 2.45 Å for In, 2.6 and 2.35 Å for Sn and 2.5 and 2.25 Å for Zn. A bond to O is broken or made if it passes that by 0.15 Å on both sides. Coordinates are in Å from the O, the vacant site, the H or the middle of two H.", "film's_making": "The film is modelled by 6 cubic and periodic cells of 145 atoms, with no surface and no hydrogen of their own. They're fully oxidised (In at +3, Sn at +4, Zn at +2), so no cation dopes them, and they have no carriers. A learned potential cooled each from a melt, at 30 K/ps from 1,900 to 700 K, at no pressure. Its cations began mixed at random, and cells so small can't show whether they would separate. r²SCAN relaxed the cells to zero pressure, though a cube keeps a shear stress, mostly of 1 to 2 GPa, and aged them: it put a vacancy (neutral, and +2) or a proton at each O, or a hydride beside each metal atom, relaxed, undid that and relaxed again, and kept forms that were over 0.04 eV lower with no O–O or metal–metal bond. A wider search can still find lower ones. A sputtered or ALD film isn't made so, and its structure may differ.", "known_errors": "A random sample of defects was repeated, across some tens of amorphous oxides of In or Sn with various other cations. At the same structures, 34 r²SCAN levels differed in VASP by 0.03 eV, and 70 formation energies by 0.05 (root mean squares; 2 and 4% of the gap). From each method's conduction edge, 136 levels lay on average 0.53 eV higher in r²SCAN than in the RPA with G₀W₀'s edge, and 0.38 higher in HSE06 (20 and 14% of G₀W₀'s gap). DD-PBE0's and HISS's differed from the RPA's by 2 and 4% of it (root mean squares), though their gaps are 19 and 23% wider. None of those was a one-electron level, or that of a hydroxyl's own search. The following tests are of the same methods in amorphous In–Ga–Zn oxides, and not in this film. At 34 sites r²SCAN's search was repeated with twice the effort and another seed. Of their 60 forms, 49 kept their energy within 0.05 eV. Seven came out lower, by up to 0.4 eV (about 30% of r²SCAN's gap), and four higher, by up to 0.75. Forms in five compositions were relaxed again in cells eight times as large, in r²SCAN at the lower cutoff and with no new search. Some bare vacancies then gave their electrons to the band, and fell by 0.4 to 1.5 eV (30% of r²SCAN's gap or more), so the small cell can hold forms that a film wouldn't. They were all three neutral ones whose filled level lay within 0.3 eV of the conduction edge, three of 13 from there to 0.7, and seven of nine at +1 within 0.6, but none of 13 deeper forms. With electrons kept at the defect, 39 levels moved by 0.05 eV (root mean square; 4% of that gap), and 81 formation energies by 0.06, but 20 others, in which more than five atoms move over 0.5 Å, by 0.18 (15%). Those tests were made before starts that rearrange the film were added at −1. With about twice the starts, that form's energy then stayed within 0.05 eV at 11 of 16 sites, fell at two, by up to 0.7 eV (about half of r²SCAN's gap), and rose at three, by up to 0.5. In cells eight times as large, 20 forms with two electrons trapped beside one H were relaxed again too. Five of the nine whose filled level lay over r²SCAN's conduction edge or within 0.3 eV of it gave them to the band, but none of 11 deeper ones. With their electrons kept, their levels moved by 0.05 eV (root mean square; 3% of r²SCAN's gap).", "lab_check": "Nothing that this method gives for defects in this film has been checked against measurements. Against six measured amorphous oxides with Sn or Mg, HSE06's gaps were on average 31% too narrow, and HISS's and DD-PBE0's 12 and 15% off (root mean squares). What follows is of the same method in oxides of In, Ga and Zn alone. We found no measured thermodynamic level or formation energy of this defect in an amorphous film, so those and their trends with composition are unchecked. In crystalline ZnO, r²SCAN makes H on an O site a shallow donor, as is observed. Five of hydrogen's harmonic wavenumbers in crystalline ZnO and In₂O₃ were 5.3% from measured ones in r²SCAN (root mean square, with the stretches' anharmonicity taken out), which just misses our bar of 5%. This defect's two were 8% low and 5% high. HSE06's gap of amorphous InGaZnO₄ is 21% under measured ones, and DD-PBE0's and HISS's are 8 to 9% over.", "cell": {"atoms": "In30 Sn10 Zn20 O85", "side_Å": 12.26, "film's_density_g/cm³": 6.55}, "site": "cell 1, site 113 (InZn3), an O that was chosen at random, apart from its cell's others", "that_O_in_the_perfect_film": {"its_metals_(and_how_many_O_each_has)": "Zn at 1.89 Å (4 O), Zn at 1.92 Å (4 O), Zn at 1.95 Å (5 O), In at 2.26 Å (6 O)", "Bader_charge_e": -1.28, "electron's_potential_energy_over_the_mean_at_O_eV": 0.16, "atoms_within_3.5_Å_xyz": "O 0.00 0.00 0.00; Zn -1.66 0.74 0.53; Zn 1.81 0.17 0.60; Zn 0.21 0.29 -1.92; In 0.23 -2.24 0.15; O 0.26 -1.85 -2.01; O 2.26 -1.73 -0.07; O -0.21 -1.91 2.25; O -2.79 -0.01 -0.98; O 2.23 0.11 -2.03; O 1.42 0.12 2.69; O -1.71 2.73 0.38; O 0.65 2.37 -2.19; O -1.96 0.93 2.55; O 1.46 2.99 0.89"}, "cell's_gap_eV": {"r²SCAN": 1.01, "HSE06": 2.08, "DD-PBE0": 2.78, "HISS": 2.98, "HSE06, relaxed": 2.16}, "calculated_static_permittivity_in_the_correction": 14.7, "charges": [{"charge": "+1", "starting_structures": "28", "hydrogen_is": "H on metal", "hydrogen": [{"nearest_O_Å": 2.839, "its_metals": "Zn at 1.79 Å (3 O), Zn at 1.79 Å (3 O), Zn at 1.88 Å (4 O)", "Bader_charge_e": -0.48}], "from_the_chosen_site_Å": 0.44, "film's_change": {"furthest_move": "O by 0.85 Å", "move_over_0.5_Å": "1 O", "bonds_broken": "2 Zn–O"}, "atoms_within_3.5_Å_xyz": "H 0.00 0.00 0.00; Zn -1.65 0.24 0.64; Zn 1.67 -0.26 0.59; Zn 0.03 -0.04 -1.88; O 2.04 -0.27 -1.95; O 0.00 -2.13 -1.88; O -2.68 -0.70 -0.68; In 0.03 -2.87 0.14; O -1.81 2.22 0.42; O 1.98 -2.12 -0.01; O 1.28 -0.26 2.63; O 0.53 1.99 -2.18; O 1.35 2.56 0.94; In -0.07 3.08 -0.50; O -0.42 -2.25 2.13; O -2.07 0.48 2.59; O 3.37 0.57 0.70", "H's_wavenumbers_cm⁻¹": [1285, 960, 664], "formation_energy_eV": {"r²SCAN": 2.71, "HSE06": 2.8, "DD-PBE0": 3.11, "HISS": 3.62}, "of_which_the_images'_correction_in_r²SCAN_eV": 0.1, "a_lower_form_one_hop_away": {"hop": "H moves among the metals", "barrier_in_r²SCAN_eV": 2.02, "formation_energy_eV": {"r²SCAN": 2.49, "HSE06": 2.49, "DD-PBE0": 2.81, "HISS": 3.08, "HSE06, relaxed": 2.53}}, "to_add_for_a_free_energy_eV": {"for its O, against 0.2 bar of O₂": {"100 °C": -0.4}, "for its H, against 0.05 bar of H₂": {"100 °C": 0.3}, "note": "Those two gases can't be in equilibrium together. In H₂, water sets a far lower potential for O, which wasn't calculated."}}, {"charge": "0", "starting_structures": "6, of which 4 gave electrons to the conduction band", "hydrogen_is": "H on metal", "hydrogen": [{"nearest_O_Å": 2.797, "its_metals": "Zn at 1.75 Å (3 O), Zn at 1.75 Å (3 O), Zn at 1.95 Å (4 O)", "Bader_charge_e": -0.48}], "trapped_electrons": {"of_the_highest_filled_level": "Sn with 5 O has 25% (and gains 0.56 e)"}, "from_the_chosen_site_Å": 0.48, "film's_change": {"furthest_move": "O by 1.54 Å", "move_over_0.5_Å": "3 O and 1 In", "bonds_broken": "2 In–O, 1 Sn–O and 1 Zn–O", "bonds_made": "2 In–O and 1 Zn–O"}, "trapped_electrons'_Kohn–Sham_level_eV": {"r²SCAN": -0.14, "HSE06": -0.68, "DD-PBE0": -1.34, "HISS": -1.25, "HSE06, relaxed": -0.73}, "formation_energy_eV": {"r²SCAN": 4.38, "HSE06": 4.38, "DD-PBE0": 4.4, "HISS": 4.86, "HSE06, relaxed": 4.37}}, {"charge": "−1", "starting_structures": "84, of which 66 gave electrons to the conduction band, 3 trapped their charge elsewhere in the film and 1 went to another place or bonding", "hydrogen_is": "H on metal", "hydrogen": [{"nearest_O_Å": 2.797, "its_metals": "Zn at 1.73 Å (3 O), Zn at 1.75 Å (3 O), Zn at 1.92 Å (4 O)", "Bader_charge_e": -0.48}], "trapped_electrons": {"of_the_highest_filled_level": "Sn with 4 O has 22% (and gains 1.00 e)"}, "from_the_chosen_site_Å": 0.5, "film's_change": {"furthest_move": "O by 1.59 Å", "move_over_0.5_Å": "4 O and 1 In", "bonds_broken": "2 In–O, 2 Sn–O and 2 Zn–O", "bonds_made": "2 In–O and 1 Zn–O"}, "atoms_within_3.5_Å_xyz": "H 0.00 0.00 0.00; Zn -1.56 0.29 0.70; Zn 1.62 -0.18 0.64; Zn 0.04 -0.10 -1.92; O -2.67 -0.69 -0.45; O 2.05 -0.20 -1.93; In 0.10 -2.86 0.17; O 0.16 -2.18 -1.88; O -1.78 2.24 0.39; O 2.04 -2.05 0.13; O 1.23 -0.23 2.65; O 0.47 1.93 -2.22; O 1.33 2.54 0.85; O -0.42 -2.25 2.17; In -0.07 3.11 -0.60; O -2.10 0.52 2.60; O 3.35 0.60 0.69", "H's_wavenumbers_cm⁻¹": [1419, 943, 641], "trapped_electrons'_Kohn–Sham_level_eV": {"r²SCAN": -0.35, "HSE06": -1.0, "DD-PBE0": -1.67, "HISS": -1.59, "HSE06, relaxed": -1.08}, "formation_energy_eV": {"r²SCAN": 4.48, "HSE06": 4.22, "DD-PBE0": 3.92, "HISS": 4.22, "HSE06, relaxed": 4.19}, "of_which_the_images'_correction_in_r²SCAN_eV": 0.01, "to_add_for_a_free_energy_eV": {"for its O, against 0.2 bar of O₂": {"100 °C": -0.4}, "for its H, against 0.05 bar of H₂": {"100 °C": 0.3}, "note": "Those two gases can't be in equilibrium together. In H₂, water sets a far lower potential for O, which wasn't calculated."}}], "level_(+1/−1)_from_the_conduction_edge_eV": {"r²SCAN": 0.88, "HSE06": 0.71, "DD-PBE0": 0.4, "HISS": 0.3}, "that_level_with_the_lower_forms_one_hop_away_eV": {"r²SCAN": 1.0, "HSE06": 0.86, "DD-PBE0": 0.56, "HISS": 0.57, "HSE06, relaxed": 0.83}, "stable_charge_at_the_conduction_edge,_before_any_hop": {"r²SCAN": "+1", "HSE06": "+1", "DD-PBE0": "+1", "HISS": "+1"}, "those_methods_agree_on_it": true, "formation_energy_of_this_site's_vacancy_with_no_H,_before_any_settling_elsewhere,_by_charge_eV": {"+2": {"r²SCAN": 3.32, "HSE06": 3.55, "DD-PBE0": 4.19, "HISS": 4.84, "HSE06, relaxed": 3.6}, "0": {"r²SCAN": 3.75, "HSE06": 3.59, "DD-PBE0": 3.6, "HISS": 4.14, "HSE06, relaxed": 3.59}}, "energy_of_filling_it_from_H₂,_for_each_H,_with_electrons_at_the_conduction_edge_eV": {"from charge 0 to +1": {"r²SCAN": -1.04, "HSE06": -0.79, "DD-PBE0": -0.49, "HISS": -0.52}, "from charge +2 to +1": {"r²SCAN": -0.61, "HSE06": -0.75, "DD-PBE0": -1.07, "HISS": -1.23}}, "notes": ["At charge +1, relaxing in HSE06 led to another structure, with a move of 0.8 Å, so that has no value.", "At charge 0, in r²SCAN, the highest filled level lies over the conduction edge or within 0.6 eV of it, so in a larger cell the band may take its electrons.", "At charge 0, the program warns of unconfirmed_state in r²SCAN.", "At charge −1, a start whose charge was trapped further off, and so doesn't count as this defect's, lay 0.2 eV lower in the search."], "note_on_the_runs": "A run of rough relaxations has up to four, with the time of all and the steps of the longest.", "run_times": ["rough r²SCAN relaxations of a search, in our DFT code, 47 runs (145 atoms): 50 to 3,537 s each on 4 vCPUs (AMD EPYC, Intel Xeon).", "relaxations with a learned potential, and not DFT, 2 runs (145 atoms): 4 to 6 s each on one shared H100.", "r²SCAN relaxation and single point, in our DFT code, 4 runs (145 atoms): 145 to 941 s each on 8 vCPUs (AMD EPYC, Intel Xeon).", "single points in HSE06, DD-PBE0, HISS, with the search for lower states, in our DFT code, 4 runs (145 atoms): 34 to 152 s each on one H100.", "HSE06 relaxation and single point, in our DFT code, 4 runs (145 atoms): 22 to 57 s each on one H100.", "r²SCAN force constants by finite differences, in our DFT code, 3 runs (145 atoms): 151 to 412 s each on 8 vCPUs (AMD EPYC, Intel Xeon).", "the molecule O₂ in each method, in our DFT code (2 atoms): 559 s on 8 vCPUs (Intel Xeon).", "the molecule H₂ in each method, in our DFT code (2 atoms): 128 s on 8 vCPUs (AMD EPYC).", "single points in r²SCAN, HSE06, DD-PBE0, HISS, with the search for lower states, in our DFT code (145 atoms): 95 s on one H100.", "single points in HSE06, with the search for lower states, in our DFT code (145 atoms): 32 s on one H100."]}